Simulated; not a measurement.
{"formula": "Ga2O3", "space_group": "C2/m", "property": "a dopant's or impurity's charge states, levels and formation energy", "of": {"defect": "Mo on Ga's site", "site": ["Ga", "4i", 0.0905, 0, 0.2948]}, "series": ["Guests on Ga's site in Ga2O3 (C2/m)", "Mo on Ga's site in different crystals"], "results": {"r²SCAN": {"method": {"name": "r²SCAN supercell at one k-point, searched from several starting structures in PBEsol, corrected for its size, and set against HSE06's band edges, with the energies of the states that are stable or nearly so from a larger supercell of 160 atoms", "program": "VASP 6.6.1 for the supercells and the alignment of the band edges, and our DFT code for the host's permittivities, gap in HSE06 and competing phases, with our own scripts for the search, the relaxations and the size correction", "known_error": "As it's run here, against 33 measured levels of 4d and 5d metals on a site (21 in Si or Ge), this method was 0.18 eV off on average, or 14% of the gap (35% at worst), and mostly too high, where guessing mid-gap is 26% off. Any that it didn't find in the gap (5) count as at its edge. That passed our mark. The tests of the method as it's run here weren't blind: the calculation, and our rules for which values count, were refined after results on those cases had been seen, though nothing was fitted to them. Formation energies were checked only for 8 interstitial 3d metals in Si, and were 0.43 eV (16%) from measured ones on average, and mostly too low.", "formation_energies": "They are VASP's, all shifted by under 0.01 eV, which is our DFT code's difference from it on single points at a charge of +2, each with its own elements. That is because VASP's PAW files here are lighter."}, "values": {"host_band_gap_in_HSE06_eV": 4.2, "stable_charges": [3, 2, 1, 0], "further_charges_may_be_stable": true, "transition_levels": [{"charges": "+3/+2", "above_valence_band_eV": 1.77, "below_conduction_band_eV": 2.43}, {"charges": "+2/+1", "above_valence_band_eV": 2.77, "below_conduction_band_eV": 1.43}, {"charges": "+1/0", "above_valence_band_eV": null, "below_conduction_band_eV": null}], "formation_energy_with_fermi_level_at_valence_band_top_eV": {"+3": -5.95, "+2": -4.18, "+1": -1.42, "0": null}, "formation_energy_with_fermi_level_in_mid_gap_eV": 0.01, "growth_for_these_energies": {"favours_the_defect": "most", "chemical_potentials_from_elements_at_0_K_eV": {"Mo": -0.08, "Ga": -0.52}, "in_equilibrium_with": ["solid Mo₃Ga from the Materials Project", "solid MoO₂ from the Materials Project"]}, "unpaired_electrons": {"+3": 0, "+2": 1, "+1": 2}}, "bader_charges": {"method": "Bader's partition of r²SCAN's density in our DFT code, on VASP's structures and spins, in units of e. They are usually much smaller than formal charges.", "by_the_cell's_charge": {"+3": {"guest": 2.77, "atom_that_it_replaces": 1.95, "nearest_neighbours": [{"element": "O", "count": 4, "mean_charge": -1.06, "in_the_perfect_crystal": -1.33}]}, "+2": {"guest": 2.52, "atom_that_it_replaces": 1.95, "nearest_neighbours": [{"element": "O", "count": 4, "mean_charge": -1.15, "in_the_perfect_crystal": -1.33}]}, "+1": {"guest": 2.22, "atom_that_it_replaces": 1.95, "nearest_neighbours": [{"element": "O", "count": 4, "mean_charge": -1.23, "in_the_perfect_crystal": -1.33}]}}}, "second_code": {"method": "Our DFT code repeated the stable states in r²SCAN as single points on VASP's structures and spins, with its own PAW files and its own energies of the elements. It then searched each for a lower electronic state, with the spin free and the atoms held. The structures, the band edges, any change in a larger supercell and any hydrogen-like estimate are taken from the first calculation, so those aren't checked.", "levels_above_valence_band": {"(+3/+2)": {"VASP_eV": 1.77, "dft_eV": 1.81, "difference_as_percent_of_the_gap": 1.0}, "(+2/+1)": {"VASP_eV": 2.77, "dft_eV": 2.78, "difference_as_percent_of_the_gap": 0.3}}, "formation_energy_from_the_elements_in_mid_gap": {"VASP_eV": 0.46, "dft_eV": 0.46, "difference_as_percent": 0.0}, "search_by_charge": {"+3": "It found no state more than 0.05 eV lower.", "+2": "It found no state more than 0.05 eV lower.", "+1": "It found no state more than 0.05 eV lower."}}, "g0w0": {"method": "Our DFT code ran G₀W₀ from r²SCAN, without spin–orbit coupling, on the host's own cell, with a k-mesh of 5×3×5, and on the defect's closed shells, with the supercell's 80 sites and one k-point. A closed shell's quasiparticle gives the level with the atoms held, and our own code corrects that for the cell's size, taking its charge as a point. VASP's energy of the relaxation that follows is added where an electron leaves, and subtracted where one arrives. A level that takes several electrons at once is the mean of its steps. These levels weren't converged in the cell's size or checked against measurements, and a d or f level can depend strongly on the functional from which G₀W₀ starts.", "host's_gap_eV": 4.91, "levels": {"(+3/+2)": {"r²SCAN's_level_as_percent_of_HSE06's_gap": 42, "G₀W₀'s_level_above_its_valence_band_eV": 1.88, "as_percent_of_its_gap": 38, "steps": [{"from_charge": 3, "to_charge": 2, "G₀W₀'s_level_with_the_atoms_held_eV": 2.98, "r²SCAN's_relaxation_energy_eV": 1.02, "change_in_a_larger_supercell_eV": -0.08}]}}}}, "HSE06": {"method": {"name": "HSE06 supercell at one k-point, with the atoms relaxed from where r²SCAN left them after a search in PBEsol, and corrected for its size, with r²SCAN's changes of energy in a larger supercell of 160 atoms", "program": "Our DFT code, after the semilocal runs in VASP 6.6.1, with our own scripts for the search, the relaxations and the size correction", "known_error": "As it's run here, against 33 measured levels of 4d and 5d metals on a site (21 in Si or Ge), this method was 0.12 eV off on average, or 10% of the gap (32% at worst), and mostly too high, where guessing mid-gap is 26% off. Any that it didn't find in the gap (6) count as at its edge. That passed our mark. The tests of the method as it's run here weren't blind: the calculation, and our rules for which values count, were refined after results on those cases had been seen, though nothing was fitted to them."}, "values": {"host_band_gap_eV": 4.21, "stable_charges": [3, 2, 1, 0], "further_charges_may_be_stable": true, "transition_levels": [{"charges": "+3/+2", "above_valence_band_eV": 1.69, "below_conduction_band_eV": 2.52}, {"charges": "+2/+1", "above_valence_band_eV": 2.67, "below_conduction_band_eV": 1.54}, {"charges": "+1/0", "above_valence_band_eV": null, "below_conduction_band_eV": null}], "capture_of_a_carrier": {"charge_before": 3, "captures": "electron", "zero_phonon_line_eV": 2.52, "relaxation_energy_eV": 1.13, "mean_phonon_energy_meV": 90, "huang_rhys_factor": 12.6, "classical_barrier_to_nonradiative_capture_eV": 0.43, "emission_peak_if_radiative_eV": 1.39, "emission_width_at_300_K_eV": 0.77}}}, "DD-RSH-CAM": {"method": {"name": "DD-RSH-CAM supercell at one k-point, with the atoms relaxed from where r²SCAN left them after a search in PBEsol, and corrected for its size, with r²SCAN's changes of energy in a larger supercell of 160 atoms", "program": "Our DFT code, after the semilocal runs in VASP 6.6.1, with our own scripts for the search, the relaxations and the size correction", "known_error": "As it's run here, against 31 measured levels of 4d and 5d metals on a site (21 in Si or Ge), this method was 0.17 eV off on average, or 13% of the gap (32% at worst), and mostly too high, where guessing mid-gap is 25% off. Any that it didn't find in the gap (6) count as at its edge. That passed our mark. It gave no value for 2 more. The tests of the method as it's run here weren't blind: the calculation, and our rules for which values count, were refined after results on those cases had been seen, though nothing was fitted to them."}, "values": {"host_band_gap_eV": 5.72, "stable_charges": [3, 2, 1, 0], "transition_levels": [{"charges": "+3/+2", "above_valence_band_eV": 2.5, "below_conduction_band_eV": 3.22}, {"charges": "+2/+1", "above_valence_band_eV": 3.43, "below_conduction_band_eV": 2.3}, {"charges": "+1/0", "above_valence_band_eV": 5.35, "below_conduction_band_eV": 0.37}], "capture_of_a_carrier": {"charge_before": 3, "captures": "electron", "zero_phonon_line_eV": 3.22, "relaxation_energy_eV": 1.23, "mean_phonon_energy_meV": 95, "huang_rhys_factor": 12.9, "classical_barrier_to_nonradiative_capture_eV": 0.81, "emission_peak_if_radiative_eV": 1.99, "emission_width_at_300_K_eV": 0.82}}}}, "formation_energy_from_the_elements_in_mid_gap": {"about": "The guest comes from its element at 0 K, and any atom that it replaces returns to its own, so no compound limits their chemical potentials. The Fermi level is in the middle of HSE06's gap, and each method has its own lowest charge there. The elements have r²SCAN's structures and magnetic orders in each method, but for weak moments and moves worth under 0.05 eV, and any change that r²SCAN found in a larger supercell is added in each. Unless it's noted otherwise, the r²SCAN and rev-vdW-DF2 values are VASP's, shifted by our DFT code's difference from it on single points in r²SCAN. The HSE06 value comes from the same code and supercells as its levels, with no dispersion forces. The rev-vdW-DF2 value comes from single points in VASP on r²SCAN's structures and spins, at each charge within 0.5 eV of the lowest in r²SCAN. HSE06's and rev-vdW-DF2's formation energies haven't been checked against measurements. HSE06's value rests on elemental Mo, and a hybrid is poorly suited to a metal with partly filled d bands.", "r²SCAN": {"program": "VASP, shifted towards our DFT code", "charge": 2, "energy_eV": 0.46}, "HSE06": {"program": "our DFT code", "charge": 2, "energy_eV": 0.55, "by_charge_with_fermi_level_at_valence_band_top_eV": {"+3": -5.35, "+2": -3.66, "+1": -0.99}}, "rev-vdW-DF2": {"program": "VASP, shifted towards our DFT code", "charge": 2, "energy_eV": 0.45}, "agreement": {"on_the_sign": "they agree", "spread_eV": 0.1, "spread_as_percent_of_the_mean_size": 21}}, "explaining_quantities": {"about": "These are for the first supercell, and the charges that came out stable, except those whose energy is only an estimate. Each functional relaxes from the last one's structure, and stops once it's predicted to gain under 8 meV more (16 in r²SCAN, after its first step), so distances may be a few hundredths of an Å off its own minimum, or still the last one's. One k-point can split bonds that should be equal, by as much as 6% for a soft centre in a narrow gap, and so a splitting of that size doesn't show a real distortion. A guest's move off its site may be false too. Orbitals are Kohn–Sham ones at the supercell's one k-point, which misses the band edges, and count from that functional's own valence-band top with no correction for the cell's charge, so they aren't transition levels. The nearest atoms needn't all be bonded.", "host_band_edges_on_r²SCAN's_structure_with_the_mean_potentials_aligned": {"r²SCAN": {"valence_band_top_eV": 0.0, "conduction_band_bottom_eV": 3.0}, "HSE06": {"valence_band_top_eV": -0.86, "conduction_band_bottom_eV": 3.34}}, "host_static_permittivity_in_r²SCAN_principal_values": [10.1, 10.5, 12.4], "r²SCAN": {"moments_and_shares": "within VASP's atomic spheres", "nearest_atoms_of_the_replaced_atom_Å": {"O": [1.84, 1.84, 1.84, 1.87]}, "by_charge": {"+3": {"nearest_atoms_Å": {"O": [1.76, 1.77, 1.78, 1.78]}, "guest_off_its_site_Å": 0.02, "largest_move_of_a_host_atom_Å": 0.18, "the_cell's_moment_μB": 0, "highest_filled_orbital": {"eV": -0.1, "percent_on_the_guest": 0}, "lowest_empty_orbital": {"eV": 1.98, "percent_on_the_guest": 68}}, "+2": {"nearest_atoms_Å": {"O": [1.8, 1.83, 1.87, 1.87]}, "guest_off_its_site_Å": 0.27, "largest_move_of_a_host_atom_Å": 0.18, "the_cell's_moment_μB": 1, "moment_on_the_guest_μB": 0.82, "highest_filled_orbital": {"eV": 1.26, "percent_on_the_guest": 69}, "lowest_empty_orbital": {"eV": 2.51, "percent_on_the_guest": 68}}, "+1": {"nearest_atoms_Å": {"O": [1.87, 1.92, 1.93, 1.96]}, "guest_off_its_site_Å": 0.32, "largest_move_of_a_host_atom_Å": 0.2, "the_cell's_moment_μB": 2, "moment_on_the_guest_μB": 1.64, "highest_filled_orbital": {"eV": 2.24, "percent_on_the_guest": 69}, "lowest_empty_orbital": {"eV": 3.75, "percent_on_the_guest": 58}}}}, "HSE06": {"moments_and_shares": "Hirshfeld's and Voronoi's, in our DFT code", "nearest_atoms_of_the_replaced_atom_Å": {"O": [1.83, 1.84, 1.84, 1.87]}, "by_charge": {"+3": {"nearest_atoms_Å": {"O": [1.74, 1.75, 1.76, 1.77]}, "guest_off_its_site_Å": 0.04, "largest_move_of_a_host_atom_Å": 0.18, "the_cell's_moment_μB": 0, "highest_filled_orbital": {"eV": -0.09, "percent_on_the_guest": 0}, "lowest_empty_orbital": {"eV": 3.43, "percent_on_the_guest": 56}}, "+2": {"nearest_atoms_Å": {"O": [1.79, 1.82, 1.84, 1.84]}, "guest_off_its_site_Å": 0.17, "largest_move_of_a_host_atom_Å": 0.16, "the_cell's_moment_μB": 1, "moment_on_the_guest_μB": 0.77, "highest_filled_orbital": {"eV": 1.42, "percent_on_the_guest": 56}, "lowest_empty_orbital": {"eV": 4.0, "percent_on_the_guest": 57}}, "+1": {"nearest_atoms_Å": {"O": [1.85, 1.91, 1.91, 1.93]}, "guest_off_its_site_Å": 0.29, "largest_move_of_a_host_atom_Å": 0.19, "the_cell's_moment_μB": 2, "moment_on_the_guest_μB": 1.56, "highest_filled_orbital": {"eV": 2.33, "percent_on_the_guest": 57}, "lowest_empty_orbital": {"eV": 5.05, "percent_on_the_guest": 11}}}}, "DD-RSH-CAM": {"moments_and_shares": "Hirshfeld's and Voronoi's, in our DFT code", "nearest_atoms_of_the_replaced_atom_Å": {"O": [1.83, 1.83, 1.83, 1.87]}, "by_charge": {"+3": {"nearest_atoms_Å": {"O": [1.72, 1.74, 1.75, 1.75]}, "guest_off_its_site_Å": 0.03, "largest_move_of_a_host_atom_Å": 0.18, "the_cell's_moment_μB": 0, "highest_filled_orbital": {"eV": -0.09, "percent_on_the_guest": 0}, "lowest_empty_orbital": {"eV": 5.08, "percent_on_the_guest": 56}}, "+2": {"nearest_atoms_Å": {"O": [1.78, 1.82, 1.82, 1.83]}, "guest_off_its_site_Å": 0.13, "largest_move_of_a_host_atom_Å": 0.15, "the_cell's_moment_μB": 1, "moment_on_the_guest_μB": 0.79, "highest_filled_orbital": {"eV": 1.4, "percent_on_the_guest": 54}, "lowest_empty_orbital": {"eV": 5.63, "percent_on_the_guest": 58}}, "+1": {"nearest_atoms_Å": {"O": [1.85, 1.9, 1.91, 1.92]}, "guest_off_its_site_Å": 0.15, "largest_move_of_a_host_atom_Å": 0.11, "the_cell's_moment_μB": 2, "moment_on_the_guest_μB": 1.59, "highest_filled_orbital": {"eV": 2.16, "percent_on_the_guest": 55}, "lowest_empty_orbital": {"eV": 6.61, "percent_on_the_guest": 3}}, "0": {"nearest_atoms_Å": {"O": [1.88, 1.95, 2.04, 2.05]}, "guest_off_its_site_Å": 0.38, "largest_move_of_a_host_atom_Å": 0.23, "the_cell's_moment_μB": 1, "moment_on_the_guest_μB": 0.82, "highest_filled_orbital": {"eV": 3.77, "percent_on_the_guest": 72}, "lowest_empty_orbital": {"eV": 6.69, "percent_on_the_guest": 2}}}}}, "structure": {"host": {"relaxed_in": "r²SCAN", "relaxed_by": "our DFT code", "cell": {"a": 12.256, "b": 3.04, "c": 5.809, "beta": 103.81}, "sites": [["Ga", "4i", 0.0905, 0, 0.2948], ["Ga", "4i", 0.3413, 0, 0.1856], ["O", "4i", 0.1642, 0, 0.6091], ["O", "4i", 0.1733, 0, 0.0635], ["O", "4i", 0.4963, 0, 0.7562]], "starting_structure": "a measured one from the Crystallography Open Database"}, "defect_in_r²SCAN": {"supercell_vectors_Å": [[7.517, 1.52, -5.638], [-6.128, 7.599, -0.002], [4.74, 7.599, 5.643]], "the_16_nearest_atoms_from_the_guest_by_charge_Å": {"+3": [["O", 0.56, 0.0, 1.67], ["O", 1.3, -0.01, -1.2], ["O", -0.89, -1.51, -0.25], ["O", -0.9, 1.52, -0.25], ["Ga", 0.14, 3.16, 0.03], ["Ga", 0.14, -3.16, 0.02], ["O", -3.15, 0.0, 0.53], ["O", 2.85, 1.48, 0.52], ["O", 2.87, -1.52, 0.52], ["O", -2.71, 0.0, -1.99], ["O", -0.38, 1.5, -2.98], ["O", -0.38, -1.52, -2.98], ["O", -1.73, 1.5, 2.55], ["Ga", 3.37, -0.02, -0.6], ["O", -1.72, -1.51, 2.56], ["Ga", -3.02, -1.52, -0.64]], "+2": [["O", 0.25, -0.01, 1.78], ["O", 1.1, -0.04, -1.47], ["O", -1.14, -1.45, -0.31], ["O", -1.15, 1.44, -0.31], ["O", 2.44, 1.42, 0.44], ["O", 2.47, -1.5, 0.43], ["Ga", -0.22, 3.09, -0.05], ["Ga", -0.2, -3.1, -0.06], ["Ga", 3.06, -0.03, -0.75], ["Ga", -0.17, 1.58, 2.99], ["Ga", -0.17, -1.6, 2.99], ["O", 1.06, 3.01, -1.41], ["O", 0.21, 3.03, 1.72], ["O", -0.65, 1.49, -3.09], ["O", 0.21, -3.03, 1.72], ["Ga", 1.27, 1.53, -2.9]], "+1": [["O", 0.23, -0.04, 1.85], ["O", 1.11, -0.07, -1.56], ["O", -1.26, 1.43, -0.34], ["O", -1.24, -1.47, -0.35], ["O", 2.37, 1.39, 0.42], ["O", 2.4, -1.52, 0.41], ["Ga", -0.31, 3.03, -0.08], ["Ga", -0.29, -3.07, -0.09], ["Ga", 3.0, -0.06, -0.8], ["Ga", -0.2, 1.53, 2.95], ["Ga", -0.2, -1.6, 2.95], ["O", 0.16, 3.0, 1.7], ["O", 1.01, 2.98, -1.41], ["Ga", 1.23, 1.48, -2.89], ["O", 0.16, -3.06, 1.69], ["Ga", 1.22, -1.6, -2.89]]}}}, "notes": {"on all the methods": ["Charges from +3 to −1 were calculated, in a supercell of 80 atoms whose images lie 9.5 Å apart. There, at one mean-value k-point, away from Γ, VASP relaxed 75 defect structures with PBEsol, and then, with r²SCAN, the best at each charge that the defect held. A relaxation stops, often at its first step in the second functional, once it is predicted to gain under 4 meV more in the first or 8 meV in the second (16 after its first step), and that gain is counted. One that runs out of steps may have up to 50 meV left. The size correction (after Kumagai and Oba) uses a static permittivity of 10.1 to 12.5 by axis. Of the structures in PBEsol, 16 began from random distortions on the reported site, at charges of +3, +2, +1 and 0. Where PBEsol left other forms near the best there, the lowest few were relaxed in r²SCAN too. Last, three in PBEsol began from the best structure of a nearby charge. That stage found no clearly lower state that is counted. Since the first supercell's size can decide between close structures, one more of them, at a charge of +3, was relaxed in r²SCAN in a larger one too. No clearly lower state came of that. Each of two sites of Ga had its own search through the charges. The numbers here are for the site Ga1, on which the defect costs least in PBEsol at a charge of +3.", "The levels on the other site are only for information, and are from r²SCAN's energies in the first supercell, counted from HSE06's valence-band top. On Ga2 it costs 0.27 eV less in mid-gap, and has (+3/+2) at 1.28 eV; (+2/+1) at 2.27 eV; (+1/0) at 3.25 eV.", "Only the nearest neighbours are listed, so longer bonds may be left out.", "An element's sites are numbered in the order in which the structure lists them.", "Every value leaves out spin–orbit coupling, which in r²SCAN hardly changes the host's gap.", "The host was relaxed with its symmetry kept. On a coarser k-mesh that both codes took, VASP's gap with the supercell's PAW files differs from our DFT code's in HSE06 by −0.022 eV (−0.5%), and in DD-RSH-CAM by −0.020 eV (−0.4%).", "DD-RSH-CAM's share of exact exchange comes from the electronic permittivity in r²SCAN, and wasn't made self-consistent. Fitted to the screening in the random-phase approximation on r²SCAN's bands, its inverse range is 1.48 Å⁻¹.", "The search can still miss a lower structure. In 91 settled defects of a random sample, twelve further random starting structures at each charge that they held lowered the least energy at some Fermi level by over 0.1 eV in 11, in r²SCAN's first supercell. The median of those falls was 0.4 eV (17% of the gap), and the largest 1.9 eV. Counting unstable charges too, 27 of 424 states fell by over 0.1 eV. This record's values include no such further random structures.", "To scale any error here, 0.1 eV is 2.4% of this crystal's gap in HSE06. The tests and other runs of ours that the methods' notes cite mostly used earlier builds of the programs."], "on r²SCAN": ["Aligned by the mean electrostatic potential, HSE06's valence-band top lies 0.86 eV below r²SCAN's, and its conduction-band bottom 0.34 eV above r²SCAN's, whose gap is 3.00 eV with the supercell's settings. Unless it is said below, a deep level stays put while those edges move, so its depth changes by that edge's shift.", "With r²SCAN, VASP also relaxed the states that are stable or nearly so in a larger supercell, of 160 atoms whose images lie 12.2 Å apart, and corrected them likewise. That changed their energies by +0.11 eV at +3, +0.03 eV at +2, 0.00 eV at +1 and +0.01 eV at 0. The results include those changes, while the structures and the relaxation that follows a capture are the first cell's. Any other charge takes the change of the nearest one that was repeated. Counting from the valence-band top, the first cell alone gave (+3/+2) at 1.85 eV; (+2/+1) at 2.80 eV; (+1/0) not settled.", "The level (+1/0) isn't given: a further electron may well be held like the one before it, but this method can't show how deeply. It isn't known whether the defect can turn negative.", "At a charge of +3, it has 4 O at 1.77 Å, where Ga had 4 O at 1.83 to 1.87 Å. At a charge of +2, with one unpaired electron and 87% of the atoms' spin on one Mo, it has 4 O at 1.80 to 1.87 Å, where Ga had 4 O at 1.83 to 1.87 Å, and lies 0.3 Å off the site. At a charge of +1, with two unpaired electrons and 87% of the atoms' spin on one Mo, it has 4 O at 1.87 to 1.96 Å, where Ga had 4 O at 1.83 to 1.87 Å, and lies 0.3 Å off the site.", "Of that relaxation, 0.31 eV is the correction for the cell's size, mostly for the ions' polarisation beyond it. The motion and its forces are only those within the cell. By the forces that set off that motion, the phonons' mean energy is 83 meV. That makes the band 0.69 eV wide at half its height in the cold, and 0.71 eV at 300 K. The two states' parabolas cross 0.48 eV up, which is the classical barrier to capture without light. Any error in HSE06's gap passes into these energies. Stiff modes rule the phonons' mean energy, and far softer ones the atoms' motion, so that Huang–Rhys factor can't be trusted. This isn't the light of a transition within Mo's own d or f shells, which wasn't calculated. In our tests of an earlier version of this method in GaN, emission peaks were 0.15 to 0.9 eV too low, or 4 to 26% of its gap.", "Where Mo has a partly filled d or f shell, its levels are less sure, since r²SCAN misplaces such a shell.", "These further numbers aren't settled. By r²SCAN's own states, at +3, +2, +1 and 0, (+1/0) lies 0.11 eV inside the conduction band.", "These numbers aren't settled, and are only for information. With the Fermi level at the valence-band top, the formation energy came out at 2.75 eV or less at a charge of 0. A bound isn't a run's energy, but that of the next charge with a weakly bound carrier added.", "O₂ is taken as no richer than at 1000 K and 1 bar, and all else is at 0 K. With the Fermi level less than 2.09 eV above the valence-band top its energy is below zero, so it would form until it had pushed the Fermi level back.", "The size correction reaches 1.9 eV in the first supercell, so the energy at a charge of +3 is less sure. HSE06 often makes so wide a gap too narrow, by a few tenths of an eV or, in the widest, by over 2 eV, so levels may lie further from one edge or both than is given, and one just inside the true gap may be missed. The edges' error also passes into the formation energies of charged states, and of those with a shallow or localised carrier.", "The chemical potentials rest on energies at 0 K in r²SCAN, by our DFT code, of the elements, the host and any competing phases, each relaxed within its symmetry and searched for lower magnetic states in small cells. Those phases were picked from lists of known and predicted crystals by earlier calculations and learned potentials' estimates, so one may have been missed. Unmeasured cells that seem to be only the host with a little of the guest weren't counted."], "on HSE06": ["Our DFT code then relaxed the perfect cell and four of the defect's structures in HSE06, on the same lattice. The perfect cell's atoms moved by up to 0.02 Å, which gained 0.03 eV, and the defect's structures were given the same moves beforehand. The valence-band top and the gap of 4.21 eV are HSE06's by our DFT code for the crystal's own cell, whose atoms were relaxed likewise, but on a k-mesh and with its symmetry kept. That widened the gap by 0.01 eV.", "At each structure's end our DFT code searched for a lower electronic state, with the net spin free. The atoms were held in that search, so it can miss a state that is lower only once they have moved. For the states that count it found none more than 0.03 eV lower.", "With r²SCAN, VASP also relaxed the states that are stable or nearly so in a larger supercell, of 160 atoms whose images lie 12.2 Å apart, and corrected them likewise. That changed their energies by +0.11 eV at +3, +0.03 eV at +2, 0.00 eV at +1 and +0.01 eV at 0. HSE06 wasn't run in that cell, and its energies at those charges are given the same changes. Any other charge takes the change of the nearest one that was repeated.", "As the Fermi level rises through the gap, the defect's charge goes from +3 to +2, then +1, then 0. (+3/+2) lies 1.69 eV above the valence-band top and 2.52 eV below the conduction-band bottom. (+2/+1) lies 2.67 eV above the valence-band top and 1.54 eV below the conduction-band bottom. (+1/0) isn't settled: at a charge of 0, a further electron may well be held like the one before it, but this method can't show by how much. It isn't known whether the defect can turn negative.", "Counting from the valence-band top, the study from r²SCAN's energies, in HSE06's gap of 4.20 eV on r²SCAN's structure, has (+3/+2) at 1.77 eV; (+2/+1) at 2.77 eV; (+1/0) not settled.", "At a charge of +3, it has 4 O at 1.74 to 1.77 Å, where Ga had 4 O at 1.83 to 1.86 Å. At a charge of +2, with one unpaired electron and 78% of the atoms' spin on one Mo, it has 4 O at 1.79 to 1.84 Å, where Ga had 4 O at 1.83 to 1.86 Å. At a charge of +1, with two unpaired electrons and 78% of the atoms' spin on one Mo, it has 4 O at 1.85 to 1.93 Å, where Ga had 4 O at 1.83 to 1.86 Å, and lies 0.3 Å off the site.", "The defect's own relaxation in HSE06 gained 0.04 eV at +3, 0.06 eV at +2, 0.03 eV at +1 and 0.03 eV at 0.", "At a charge of +3 the defect can capture an electron from the conduction-band bottom, which frees 2.52 eV. The atoms then move, by 3.1 amu^½ Å in mass-weighted distance, and give 1.13 eV to phonons, so the emission peaks at 1.39 eV. Of that relaxation, 0.29 eV is the correction for the cell's size, mostly for the ions' polarisation beyond it. The motion and its forces are only those within the cell. By the forces that set off that motion, the phonons' mean energy is 90 meV, and so the Huang–Rhys factor is 13. That makes the band 0.75 eV wide at half its height in the cold, and 0.77 eV at 300 K. The two states' parabolas cross 0.43 eV up, which is the classical barrier to capture without light. Any error in HSE06's gap passes into these energies. Stiff modes rule the phonons' mean energy, so the Huang–Rhys factor is a lower bound. This isn't the light of a transition within Mo's own d or f shells, which wasn't calculated. This hybrid's light, as it's calculated here, wasn't checked against measurement.", "Where Mo has a partly filled d or f shell, its levels are less sure, since its starting structures and spins come from semilocal functionals, and a hybrid too can misplace such a shell.", "These further numbers aren't settled. By HSE06's own states, at +3, +2, +1 and 0, (+1/0) lies 0.02 eV inside the conduction band.", "HSE06 often makes so wide a gap too narrow, by a few tenths of an eV or, in the widest, by over 2 eV, so levels may lie further from one edge or both than is given, and one just inside the true gap may be missed."], "on DD-RSH-CAM": ["Our DFT code then relaxed the perfect cell and four of the defect's structures in DD-RSH-CAM, on the same lattice. The perfect cell's atoms moved by up to 0.06 Å, which gained 0.18 eV, and the defect's structures were given the same moves beforehand. The valence-band top and the gap of 5.72 eV are DD-RSH-CAM's by our DFT code for the crystal's own cell, whose atoms were relaxed likewise, but on a k-mesh and with its symmetry kept. That widened the gap by 0.04 eV. DD-RSH-CAM's share of exact exchange falls from 100% at short range to 26% at long range, which is the inverse of the crystal's electronic permittivity, and is half way between at 0.3 Å.", "At each structure's end our DFT code searched for a lower electronic state, with the net spin free. The atoms were held in that search, so it can miss a state that is lower only once they have moved. For the states that count it found none more than 0.03 eV lower.", "With r²SCAN, VASP also relaxed the states that are stable or nearly so in a larger supercell, of 160 atoms whose images lie 12.2 Å apart, and corrected them likewise. That changed their energies by +0.11 eV at +3, +0.03 eV at +2, 0.00 eV at +1 and +0.01 eV at 0. DD-RSH-CAM wasn't run in that cell, and its energies at those charges are given the same changes. Any other charge takes the change of the nearest one that was repeated.", "As the Fermi level rises through the gap, the defect's charge goes from +3 to +2, then +1, then 0. (+3/+2) lies 2.50 eV above the valence-band top and 3.22 eV below the conduction-band bottom. (+2/+1) lies 3.43 eV above the valence-band top and 2.30 eV below the conduction-band bottom. (+1/0) lies 5.35 eV above the valence-band top and 0.37 eV below the conduction-band bottom. No negative state was found to be stable in the gap.", "Counting from the valence-band top, the study from r²SCAN's energies, in HSE06's gap of 4.2 eV, has (+3/+2) at 1.77 eV; (+2/+1) at 2.77 eV; (+1/0) not settled.", "At a charge of +3, it has 4 O at 1.72 to 1.75 Å, where Ga had 4 O at 1.83 to 1.87 Å. At a charge of +2, with one unpaired electron and 79% of the atoms' spin on one Mo, it has 4 O at 1.78 to 1.83 Å, where Ga had 4 O at 1.83 to 1.87 Å. At a charge of +1, with two unpaired electrons and 79% of the atoms' spin on one Mo, it has 4 O at 1.85 to 1.92 Å, where Ga had 4 O at 1.83 to 1.87 Å. At a charge of 0, with one unpaired electron and 81% of the atoms' spin on one Mo, it has 4 O at 1.88 to 2.05 Å, where Ga had 4 O at 1.83 to 1.87 Å, and lies 0.4 Å off the site.", "The defect's own relaxation in DD-RSH-CAM gained 0.11 eV at +3, 0.15 eV at +2, 0.11 eV at +1 and 0.09 eV at 0.", "At a charge of +3 the defect can capture an electron from the conduction-band bottom, which frees 3.22 eV. The atoms then move, by 2.7 amu^½ Å in mass-weighted distance, and give 1.23 eV to phonons, so the emission peaks at 1.99 eV. Of that relaxation, 0.29 eV is the correction for the cell's size, mostly for the ions' polarisation beyond it. The motion and its forces are only those within the cell. By the forces that set off that motion, the phonons' mean energy is 95 meV, and so the Huang–Rhys factor is 13. That makes the band 0.80 eV wide at half its height in the cold, and 0.82 eV at 300 K. The two states' parabolas cross 0.81 eV up, which is the classical barrier to capture without light. Any error in DD-RSH-CAM's gap passes into these energies. Stiff modes rule the phonons' mean energy, so the Huang–Rhys factor is a lower bound. This isn't the light of a transition within Mo's own d or f shells, which wasn't calculated. This hybrid's light, as it's calculated here, wasn't checked against measurement.", "Where Mo has a partly filled d or f shell, its levels are less sure, since its starting structures and spins come from semilocal functionals, and a hybrid too can misplace such a shell.", "In our tests on oxides of Zn, Cd or main-group metals, DD-RSH-CAM's gap was usually wider than the measured one, in nine of them by 0.7 eV on average. So this gap may be too wide, and levels may lie nearer one edge or both than is given."]}, "run_times": ["HSE06 single point, with a search for lower states, in our DFT code (80 atoms): 228 s on 8 vCPUs (AMD EPYC).", "HSE06 relaxation, with a search for lower states, in our DFT code (80 atoms): 163 s on 8 vCPUs (AMD EPYC).", "HSE06 band edges of the host in our DFT code (10 atoms): 18 s on 16 vCPUs (AMD EPYC).", "HSE06 relaxation of the host's own cell in our DFT code (10 atoms): 97 s on 8 vCPUs (Intel Xeon).", "HSE06 band edges of the host in our DFT code (10 atoms): 29 s on 8 vCPUs (AMD EPYC).", "HSE06 relaxation, with a search for lower states, in our DFT code (80 atoms): 15 s on one H200.", "HSE06 relaxation, with a search for lower states, in our DFT code, 3 runs (80 atoms): 33 to 37 s each on one H100.", "DD-RSH-CAM single point, with a search for lower states, in our DFT code (80 atoms): 378 s on 8 vCPUs (AMD EPYC).", "DD-RSH-CAM relaxation, with a search for lower states, in our DFT code (80 atoms): 300 s on 8 vCPUs (AMD EPYC).", "DD-RSH-CAM band edges of the host in our DFT code (10 atoms): 24 s on 16 vCPUs (AMD EPYC).", "DD-RSH-CAM relaxation of the host's own cell in our DFT code (10 atoms): 240 s on 8 vCPUs (Intel Xeon).", "DD-RSH-CAM band edges of the host in our DFT code (10 atoms): 210 s on 8 vCPUs (Intel Xeon).", "DD-RSH-CAM relaxation, with a search for lower states, in our DFT code, 3 runs (80 atoms): 26 to 75 s each on one H100.", "DD-RSH-CAM relaxation, with a search for lower states, in our DFT code (80 atoms): 46 s on one H200.", "HSE06 single point, with a search for lower states, in our DFT code (80 atoms): 18 s on one H200.", "DD-RSH-CAM single point, with a search for lower states, in our DFT code (80 atoms): 34 s on one H100.", "HSE06 single point of a reference in our DFT code, 2 runs (1 to 4 atoms): 21 to 37 s each on 8 vCPUs (AMD EPYC).", "r²SCAN single point, with a search for lower states, in our DFT code, 4 runs (80 atoms): 55 to 116 s each on 8 vCPUs (AMD EPYC, Intel Xeon).", "r²SCAN single point of a reference in our DFT code, 2 runs (1 to 4 atoms): 4 s each on 8 vCPUs (AMD EPYC).", "G₀W₀ of the host in our DFT code (10 atoms): 16 s on 16 vCPUs (AMD EPYC).", "G₀W₀ of a doped supercell in our DFT code (80 atoms): 91 s on 16 vCPUs (AMD EPYC)."]}